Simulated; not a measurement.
{"formula": "ScMgAu6", "space_group": "C2/m", "property": "plasma frequency and Fermi velocity", "method": {"name": "r²SCAN", "program": "The DFT code and BoltzTraP2 26.3.1", "known_error": "In our tests on 28 metals, its plasma frequencies missed the measured ones by 13% in the median and were mostly too high, most of all in the magnets Fe and FeSn, at 1.7 and 2.6 times the measured."}, "notes": ["BoltzTraP2 interpolated the bands from 1130 irreducible k-points. The sums over the Fermi surface are at 300 K, without spin–orbit coupling. The plasma frequency is Drude's, unscreened. All electrons are taken to have one mean free path λ, which isn't calculated. Correlations that make electrons heavier are left out."], "structure": {"cell": {"a": 9.19, "b": 4.138, "c": 8.312, "beta": 116.81}, "sites": [["Sc", "2a", 0, 0, 0], ["Mg", "2c", 0, 0, 0.5], ["Au", "4i", 0.2487, 0, 0.3752], ["Au", "4i", 0.2515, 0, 0.8754], ["Au", "4i", 0.4999, 0, 0.748]], "relaxed_in": "r²SCAN", "starting_structure": "a calculated one from the Alexandria database"}, "values": {"plasma_frequency_eV": 5.22, "rms_fermi_velocity_1e5_m_per_s": 7.02, "resistivity_times_mean_free_path_1e-16_ohm_m2": 13.4, "lowest_plasma_frequency_eV": 4.85, "highest_plasma_frequency_eV": 5.52, "resistivity_times_mean_free_path_along_best_axis_1e-16_ohm_m2": 12.3, "resistivity_times_mean_free_path_along_worst_axis_1e-16_ohm_m2": 14.9}, "ground_state": {"method": "r²SCAN", "program": "dft", "energy_above_hull_meV_per_atom": 25, "magnetic_order": "none"}, "notes_on_the_results": {"notes": ["The plasma frequency is 5.52 eV at 12° from a, 5.28 along b and 4.85 at 12° from the normal to the ab plane, with a root mean square of 5.22. On their own k-mesh, these sums have 0.37 states per eV and atom at the Fermi level.", "The resistivity times λ is 12.3 × 10⁻¹⁶ Ω m² at 15° from a, 13.2 along b and 14.9 at 15° from the normal to the ab plane, with a harmonic mean of 13.4."]}, "run_times": {"this_property": ["r²SCAN single point with band energies, 5 runs (8 atoms, 375 k-points): from 11 s (bands at 148 k-points) to 26 s (bands at 1,130 k-points) on 16 vCPUs (AMD EPYC), summing to 85 s.", "BoltzTraP2, band interpolation and Boltzmann transport, 3 runs (8 atoms): from 9 s (4 bands, 148 irreducible k-points) to 12 s (5 bands, 1,130 irreducible k-points) on 4 vCPUs (AMD EPYC), summing to 30 s.", "Together these used 25 vCPU-minutes."]}}